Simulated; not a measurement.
{"formula": "Pu2Ru2CP2", "space_group": "C2/m", "property": "plasma frequency and Fermi velocity", "method": {"name": "r²SCAN", "program": "The DFT code and BoltzTraP2 26.3.1", "known_error": "In our tests on 28 metals, its plasma frequencies missed the measured ones by 13% in the median and were mostly too high, most of all in the magnets Fe and FeSn, at 1.7 and 2.6 times the measured."}, "notes": ["BoltzTraP2 interpolated the bands from 1986 irreducible k-points. The sums over the Fermi surface are at 300 K, without spin–orbit coupling. The plasma frequency is Drude's, unscreened. All electrons are taken to have one mean free path λ, which isn't calculated. Correlations that make electrons heavier are left out.", "In reality an actinide's 5f bands are much changed by spin–orbit coupling and by correlation, which are left out, so these figures are only a rough guide wherever those bands reach the Fermi level.", "These are the figures of the magnetic order that is given, and can change much with that order.", "The remaining notes are on the crystal's structure and ground state.", "A partly filled 5f shell has several states in r²SCAN, and a calculation can end in one that is up to 0.1 eV per atom above the lowest, with another gap and another ranking of the magnetic orders. In our tests, r²SCAN's volumes for metals with moments on plutonium ran from 6% too small to 10% too large.", "The ground state's moments on plutonium are the spins alone, without the orbital moments that spin–orbit coupling brings. The real moments on plutonium, and their order, may be quite different, and in many such metals they vanish.", "DFT can miss strong correlation in the 5f bands of plutonium, so the real states at the Fermi level may be quite different.", "r²SCAN can give a metal moments that are too large, or that the real one lacks, and can choose the wrong order."], "values": {"plasma_frequency_eV": 1.75, "rms_fermi_velocity_1e5_m_per_s": 1.75, "resistivity_times_mean_free_path_1e-16_ohm_m2": 31.0, "lowest_plasma_frequency_eV": 1.32, "highest_plasma_frequency_eV": 2.31, "resistivity_times_mean_free_path_along_best_axis_1e-16_ohm_m2": 18.7, "resistivity_times_mean_free_path_along_worst_axis_1e-16_ohm_m2": 49.0}, "structure": {"cell": {"a": 10.943, "b": 3.939, "c": 6.612, "beta": 123.96}, "sites": [["Pu", "4i", 0.4414, 0, 0.6835], ["Ru", "4i", 0.1954, 0, 0.0831], ["C", "2a", 0, 0, 0], ["P", "4i", 0.1871, 0, 0.7172]], "relaxed_in": "r²SCAN", "starting_structure": "a calculated one from the Alexandria database"}, "ground_state": {"method": "r²SCAN", "program": "dft", "energy_above_hull_meV_per_atom": 0, "magnetic_order": "antiferromagnetic"}, "notes_on_the_results": {"notes": ["The plasma frequency is 2.31 eV normal to the bc plane, 1.44 along b and 1.32 along c, with a root mean square of 1.75. On their own k-mesh, these sums have 0.64 states per eV and atom at the Fermi level.", "The resistivity times λ is 18.7 × 10⁻¹⁶ Ω m² normal to the bc plane, 43.6 along b and 49.0 along c, with a harmonic mean of 31.0."]}, "run_times": {"this_property": ["r²SCAN single point with band energies, 11 runs (14 atoms, 432 k-points, spin-polarised): from 63 s (bands at 257 k-points) to 84 s (bands at 496 k-points) on 16 vCPUs (AMD EPYC), summing to 13 min.", "BoltzTraP2, band interpolation and Boltzmann transport, 4 runs (14 atoms): from 4 s (22 bands, 112 irreducible k-points) to 22 s (22 bands, 1,986 irreducible k-points) on 4 vCPUs (AMD EPYC), summing to 43 s.", "Together these used 3.6 vCPU-hours."]}}